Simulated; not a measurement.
{"formula": "C14H8N2O9Ru3", "space_group": "P-1", "property": "relaxed structure and formation energy", "method": {"name": "r²SCAN+rVV10", "program": "dft", "known_error": "On molecular and organic crystals with hydrogen in our tests, none with a Hubbard U, it put 14 formation energies 0.1 eV per atom below their measured enthalpies, and made volumes 5% too small, on average. Its competing phases and elements may have used any of our builds. Put on one zero, their energies agreed within 0.13 meV per atom in nine of ten, but about one magnetic run in fifty ended in another state."}, "notes": ["The hull is built from a list of measured and predicted phases of these elements, in the same method. Most of those were relaxed by a learned potential and then loosely by DFT, which in a few left the potential's cell as it was.", "In our tests the cohesive energies of 22 transition metals missed by 0.4 eV per atom on average, and a compound carries its elements' errors in proportion.", "The formation energy leaves out zero-point energy, which matters with so much hydrogen.", "The cohesive energy is relative to free atoms, and not to free molecules.", "An organic compound can lie far above the hull and still keep, since its bonds change only over high barriers.", "The groups are judged by their atoms' distances, and leave out bonds to metals.", "A label such as N1 counts that element's sites, in the structure's order.", "The formation energy is relative to N₂ molecules, H₂ molecules, hcp Ru, graphite and O₂ molecules.", "Our list of phases has no other structure of this formula, so none was compared.", "In a crystal of molecules, the gap in r²SCAN+rVV10 was typically 35 to 45% narrower than by G₀W₀ in our tests."], "values": {"formation_energy_eV_per_atom": -0.408, "energy_above_hull_meV_per_atom": 264, "cohesive_energy_eV_per_atom": 5.46, "band_gap_eV": 2.63, "gap_is_direct": true, "least_direct_gap_eV": 2.63, "density_g_per_cm3": 2.41, "volume_Å3_per_atom": 12.48, "magnetic_order": "none", "covalent_groups_of_non_metals_per_formula_unit": {"C5H7N2": 1, "CO": 9}, "dimensions_of_bonding": 0, "is_polar": false, "nearest_neighbours_Å": {"H–C": 1.08, "C–O": 1.14, "N–C": 1.34, "H–Ru": 1.79, "Ru–C": 1.87}, "neighbours": {"N1": "3 C (1 at 1.34, 1 at 1.41 and 1 at 1.46 Å)", "N2": "2 C at 1.37 and 1.48 Å (119° apart) and 2 Ru at 2.15 and 2.18 Å", "H1, H2, H3, H4, H5, H6 and H7": "1 C at 1.08 to 1.10 Å", "H8": "2 Ru at 1.79 and 1.80 Å (102° apart)", "Ru1 and Ru3": "1 H at 1.79 to 1.80 Å, 3 C at 1.87 to 1.93 Å, 1 N at 2.15 to 2.18 Å and 2 Ru at 2.77 to 2.79 Å [distorted RuHC₃N square pyramid]", "Ru2": "4 C at 1.88 to 2.07 Å and 2 Ru at 2.77 and 2.79 Å [RuC₄, with angles of 95 to 159°]", "C1": "3 H at 1.09 Å and 1 N at 1.46 Å", "C2": "2 H at 1.09 and 1.10 Å (107° apart), 1 N at 1.48 Å and 1 C at 1.49 Å (N–C–C 110°)", "C3, C4, C8, C9, C10, C11, C12, C13 and C14": "1 O at 1.14 to 1.15 Å and 1 Ru at 1.87 to 1.93 Å (O–C–Ru 174 to 179°)", "C5": "2 N at 1.34 and 1.37 Å (118° apart) and 1 Ru at 2.07 Å", "C6": "1 H at 1.08 Å, 1 C at 1.33 Å and 1 N at 1.41 Å (C–C–N 120°)", "C7": "1 H at 1.08 Å and 2 C at 1.33 and 1.49 Å (C–C–C 118°)", "O1, O2, O3, O4, O5, O6, O7, O8 and O9": "1 C at 1.14 to 1.15 Å"}, "lowest_mixture_of_other_formulas": [{"formula": "NH4HCO3", "space_group": "Pccn", "share_of_atoms": 0.417, "formation_energy_eV_per_atom": -0.965, "structure_is_from": "the Materials Project"}, {"formula": "C", "share_of_atoms": 0.278}, {"formula": "CO2", "space_group": "Pa-3", "share_of_atoms": 0.167, "formation_energy_eV_per_atom": -1.384, "structure_is_from": "the Materials Project"}, {"formula": "Ru", "share_of_atoms": 0.083}, {"formula": "C3H3O3N3", "space_group": "C2/c", "share_of_atoms": 0.056, "formation_energy_eV_per_atom": -0.711, "structure_is_from": "the Materials Project"}], "energy_above_that_mixture_meV_per_atom": 264}, "structure": {"cell": {"a": 8.757, "b": 8.719, "c": 12.679, "alpha": 89.17, "beta": 93.99, "gamma": 111.51}, "sites": [["N", "2i", 0.0294, 0.3563, 0.3925], ["N", "2i", 0.1003, 0.6441, 0.7739], ["H", "2i", 0.0367, 0.6097, 0.2186], ["H", "2i", 0.0538, 0.2092, 0.5217], ["H", "2i", 0.0506, 0.4921, 0.1101], ["H", "2i", 0.0895, 0.6921, 0.4667], ["H", "2i", 0.1251, 0.4243, 0.5463], ["H", "2i", 0.2834, 0.402, 0.3977], ["H", "2i", 0.3134, 0.5191, 0.2147], ["H", "2i", 0.3478, 0.8278, 0.9046], ["Ru", "2i", 0.1982, 0.8956, 0.8357], ["Ru", "2i", 0.3419, 0.8669, 0.6514], ["Ru", "2i", 0.3475, 0.6644, 0.8205], ["C", "2i", 0.0291, 0.3209, 0.5052], ["C", "2i", 0.0483, 0.4934, 0.196], ["C", "2i", 0.0651, 0.9945, 0.7591], ["C", "2i", 0.0873, 0.8542, 0.9651], ["C", "2i", 0.1096, 0.6943, 0.6708], ["C", "2i", 0.1838, 0.4157, 0.348], ["C", "2i", 0.1976, 0.4775, 0.2512], ["C", "2i", 0.2687, 0.9949, 0.5533], ["C", "2i", 0.3095, 0.5306, 0.9443], ["C", "2i", 0.3561, 0.1054, 0.8675], ["C", "2i", 0.3608, 0.4976, 0.7318], ["C", "2i", 0.412, 0.7467, 0.5563], ["C", "2i", 0.4222, 0.2301, 0.1576], ["C", "2i", 0.4466, 0.9635, 0.312], ["O", "2i", 0.0236, 0.8331, 0.0427], ["O", "2i", 0.0067, 0.9371, 0.2872], ["O", "2i", 0.2232, 0.0681, 0.4907], ["O", "2i", 0.2841, 0.1573, 0.1416], ["O", "2i", 0.2992, 0.4499, 0.0176], ["O", "2i", 0.3225, 0.8613, 0.2888], ["O", "2i", 0.3679, 0.3934, 0.6805], ["O", "2i", 0.4557, 0.232, 0.8884], ["O", "2i", 0.4496, 0.6664, 0.5]], "relaxed_in": "r²SCAN+rVV10", "before_relaxation": {"source": "a measured one from the Crystallography Open Database", "space_group": "P-1", "cell": {"a": 8.889, "b": 8.933, "c": 12.793, "alpha": 90.45, "beta": 94.81, "gamma": 110.82}, "sites": [["N", "2i", 0.0199, 0.3532, 0.3944], ["N", "2i", 0.1085, 0.6461, 0.7725], ["H", "2i", 0.0256, 0.5905, 0.2203], ["H", "2i", 0.0356, 0.2122, 0.5122], ["H", "2i", 0.045, 0.4869, 0.126], ["H", "2i", 0.0842, 0.6983, 0.4713], ["H", "2i", 0.1029, 0.3948, 0.546], ["H", "2i", 0.2646, 0.4154, 0.3925], ["H", "2i", 0.2839, 0.5119, 0.2302], ["H", "2i", 0.345, 0.837, 0.902], ["Ru", "2i", 0.1956, 0.8917, 0.8349], ["Ru", "2i", 0.3442, 0.8648, 0.659], ["Ru", "2i", 0.3514, 0.6725, 0.8238], ["C", "2i", 0.0184, 0.3119, 0.5048], ["C", "2i", 0.0362, 0.4897, 0.201], ["C", "2i", 0.0501, 0.9749, 0.7577], ["C", "2i", 0.0886, 0.8526, 0.9652], ["C", "2i", 0.116, 0.6972, 0.6715], ["C", "2i", 0.1725, 0.4168, 0.3528], ["C", "2i", 0.1855, 0.4775, 0.2594], ["C", "2i", 0.2754, 0.9957, 0.5645], ["C", "2i", 0.3094, 0.5432, 0.948], ["C", "2i", 0.3416, 0.1029, 0.8655], ["C", "2i", 0.3687, 0.5105, 0.7329], ["C", "2i", 0.4156, 0.7509, 0.5599], ["C", "2i", 0.4209, 0.2313, 0.1481], ["C", "2i", 0.4463, 0.9704, 0.2993], ["O", "2i", 0.0289, 0.8318, 0.041], ["O", "2i", 0.0288, 0.9697, 0.2894], ["O", "2i", 0.2316, 0.0732, 0.507], ["O", "2i", 0.285, 0.1679, 0.1299], ["O", "2i", 0.2935, 0.4683, 0.0197], ["O", "2i", 0.325, 0.8728, 0.2733], ["O", "2i", 0.3785, 0.4129, 0.6793], ["O", "2i", 0.4328, 0.2301, 0.8845], ["O", "2i", 0.4524, 0.6755, 0.5012]]}}, "measured": ["Measured at an unlisted temperature: a = 8.889 Å, b = 8.933 Å, c = 12.793 Å, α = 90.45°, β = 94.81° and γ = 110.82° (Cabeza et al., Organometallics, 2011; COD 4064104). The relaxed volume is 5.0% smaller. In the measured cell, the relaxed fractional coordinates put the farthest atom 0.33 Å from its measured place."], "notes_on_the_results": {"notes": ["DFT reaches this structure both by itself and after a learned potential has taken the relaxation's first steps. No distortion of lower symmetry was looked for, except any that an order of spins or orbitals brings, so the crystal may be unstable against one.", "The strongest bonds, judged by their lengths, form separate Ru₃C₁₄O₉N₂H₈ groups, and the shortest contact between those is H–O at 2.30 Å. Between atoms other than H it is O–O at 2.94 Å.", "No moments survive from a start with parallel spins.", "The band gap is direct, at the zone-boundary point k = (0, 0.5, −0.5). The conduction bands are as low at the zone-boundary point k = (0.5, −0.5, 0), to within 0.01 eV. Here k is in the reciprocal axes of the conventional cell."]}, "run_times": {"relaxation_and_ground_state": ["The learned potential PET-MAD, first guess at the structure, which DFT may not use (72 atoms): 54 s on 4 vCPUs (AMD EPYC).", "r²SCAN+rVV10 single point, 2 runs (72 atoms, 12 k-points, spin-polarised): 20 to 24 s each on 16 vCPUs (Intel Xeon).", "r²SCAN+rVV10 relaxation, 3 runs (72 atoms): from 36 s (48 k-points, 2 steps) to 1.9 min (8 k-points, 18 steps) on 16 vCPUs (Intel Xeon), summing to 3.6 min.", "r²SCAN+rVV10 single point with band energies, 2 runs (72 atoms, 12 k-points): 46 s (bands at 61 k-points) and 70 s (bands at 96 k-points) on 16 vCPUs (Intel Xeon).", "Together these used 1.7 vCPU-hours."]}}